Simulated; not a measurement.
{"formula": "Ba2PdPtBi4", "space_group": "Amm2", "property": "electric field gradients and quadrupole couplings", "method": {"name": "r²SCAN+rVV10", "program": "our DFT code", "known_error": "These runs use's own PAW data, which differ from the ground state's."}, "notes": ["Spin–orbit coupling is left out, which can move the gradients at and beside Pt and Bi. In our tests it moved some heavy elements' by next to nothing, and Bi's in Bi₂Se₃ by over half.", "We haven't compared a gradient at Pt with measurement, so the known error doesn't cover it."], "caution": "Some of these results are doubtful; see the notes after them.", "values": {"sites": {"Ba1": {"Vzz_1e21_V_per_m2": 0.49, "asymmetry": 0.05, "isotope": "137Ba", "quadrupole_coupling_size_MHz": 2.82, "highest_NQR_line_MHz": 1.41}, "Ba2": {"Vzz_1e21_V_per_m2": 0.72, "asymmetry": 0.63, "isotope": "137Ba", "quadrupole_coupling_size_MHz": 4.09, "highest_NQR_line_MHz": 2.17}, "Pd": {"Vzz_1e21_V_per_m2": -1.73, "asymmetry": 0.48, "isotope": "105Pd", "quadrupole_coupling_size_MHz": 27.7, "highest_NQR_line_MHz": 7.97}, "Pt": {"Vzz_1e21_V_per_m2": -3.32, "asymmetry": 0.11}, "Bi1": {"Vzz_1e21_V_per_m2": -36.6, "asymmetry": 0.38, "Vzz_axis": "along c", "isotope": "209Bi", "quadrupole_coupling_size_MHz": 374, "highest_NQR_line_MHz": 61.5}, "Bi2": {"Vzz_1e21_V_per_m2": 59.0, "asymmetry": 0.99, "isotope": "209Bi", "quadrupole_coupling_size_MHz": 602, "highest_NQR_line_MHz": 91.9}, "Bi3": {"Vzz_1e21_V_per_m2": -63.0, "asymmetry": 0.86, "Vzz_axis": "along b", "isotope": "209Bi", "quadrupole_coupling_size_MHz": 643, "highest_NQR_line_MHz": 100}, "Bi4": {"Vzz_1e21_V_per_m2": -35.0, "asymmetry": 0.08, "Vzz_axis": "along c", "isotope": "209Bi", "quadrupole_coupling_size_MHz": 357, "highest_NQR_line_MHz": 59.4}}}, "structure": {"cell": {"a": 5.131, "b": 4.996, "c": 19.051}, "sites": [["Ba", "2a", 0, 0, 0], ["Ba", "2b", 0.5, 0, 0.2148], ["Pd", "2a", 0, 0, 0.7951], ["Pt", "2b", 0.5, 0, 0.4198], ["Bi", "2a", 0, 0, 0.3593], ["Bi", "2a", 0, 0, 0.6525], ["Bi", "2b", 0.5, 0, 0.5629], ["Bi", "2b", 0.5, 0, 0.8556]], "relaxed_in": "r²SCAN+rVV10", "starting_structure": "a calculated one from the Open Quantum Materials Database"}, "ground_state": {"method": "r²SCAN+rVV10", "program": "our DFT code", "energy_above_hull_meV_per_atom": 2, "magnetic_order": "none"}, "notes_on_the_results": {"notes": ["The gradients are for atoms at rest. Vzz is the tensor's principal value of largest size. A coupling is the size of eQVzz/h, for the isotope's tabulated quadrupole moment Q (Stone, IAEA, INDC(NDS)-0833, 2021, and for Bi arXiv:2503.19488). A site's number counts its element's sites in the structure's order.", "By Löwdin's projections in our DFT code, Bi1's p orbital along the axis of Vzz holds 1.23 electrons, and the two across it 1.03 each on average; Bi2's p orbital along the axis of Vzz holds 0.95 electrons, and the two across it 1.24 each on average; Bi3's p orbital along the axis of Vzz holds 1.35 electrons, and the two across it 1.02 each on average. These counts move charge from anions to cations, so they compare only between sites with like neighbours, and to about 0.03 electron. In our tests such counts followed large changes of a gradient, but not always those of about 10%.", "The gradient at Pd and Pt is what is left of large parts that cancel. In our repeats of gradients over 0.3 × 10²¹ V/m² that passed our other checks, our DFT code's and VASP's sizes differed by over a quarter at 3 of 36 sites of Pd.", "At Ba1, Ba2, Pd and Pt, a coarser mesh of k-points may change the gradient by up to a quarter, or by 0.04 × 10²¹ V/m² where it is small.", "Where the asymmetry is near 1, Vzz's sign and axis say little."]}, "run_times": {"this_property": ["Our DFT code, r²SCAN+rVV10 single point with electric field gradients (8 atoms, 1,728 k-points): 3.0 min on 4 vCPUs (Intel Xeon).", "Our DFT code, r²SCAN+rVV10 single point with electric field gradients on a coarser k-mesh as a check (8 atoms, 800 k-points): 3.0 min on 4 vCPUs (Intel Xeon).", "Our DFT code, r²SCAN+rVV10 single point (8 atoms, 384 k-points): 24 s on 16 vCPUs (AMD EPYC).", "Together these used 30 vCPU-minutes."]}}